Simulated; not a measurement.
{"formula": "Ni2GeSi", "space_group": "P2_1/m", "property": "vacancy", "of": {"defect": "Ni vacancy", "site": ["Ni", "2e", 0.001, 0.25, 0.2977], "charge": 0}, "method": {"name": "r²SCAN supercell, relaxed in a fixed cell", "program": "dft", "known_error": "In 25 pure metals the vacancy's energy was 0.3 eV from the measured one on average and up to 1.1 eV off; no alloy or metallic compound was checked, and of magnetic compounds only two oxides, whose O vacancies were 0.3 and 0.9 eV too high."}, "notes": ["It is in a supercell of 64 atoms that repeats every 10.3 Å.", "In the compound the chemical potential of Ni is at most its element's, and wherever it is lower, the vacancy costs less by as much.", "An element's sites are numbered in the order in which the structure lists them."], "structure": {"cell": {"a": 5.214, "b": 3.381, "c": 5.72, "beta": 90.08}, "sites": [["Ni", "2e", 0.001, 0.25, 0.2977], ["Ni", "2e", 0.5109, 0.25, 0.1806], ["Ge", "2e", 0.6874, 0.25, 0.588], ["Si", "2e", 0.1834, 0.25, 0.9211]], "relaxed_in": "r²SCAN", "starting_structure": "an ordered model of a disordered alloy, made by putting other elements into a structure from the Materials Project or the Crystallography Open Database and relaxing it with the learned potential PET-OMat"}, "values": {"formation_energy_with_its_atom_put_in_its_element_eV": 1.66, "the_same_with_no_atom_moved_eV": 1.9, "element_as": "ferromagnetic fcc Ni (space group Fm-3m)", "change_of_net_moment_muB": 0.0}, "ground_state": {"method": "r²SCAN", "program": "dft", "energy_above_hull_meV_per_atom": 33, "magnetic_order": "none"}, "notes_on_the_results": {"notes": ["Of the sites that DFT relaxed, the cheapest is Ni1.", "Relaxing moves the nearest atoms: 3 Si by 0.07 Å inwards on average; 3 Ge by 0.10 to 0.22 Å inwards; 2 Ni by under 0.01 Å on average.", "A learned potential (PET-OMat) gave DFT its first guesses, and found no other low minimum by pushing the atoms around this vacancy. Also relaxed: Ni2, 0.09 eV higher (its largest move is Si's 0.16 Å)."]}, "run_times": {"this_property": ["The learned potential PET-OMat, relaxations of a supercell with a vacancy (63 atoms, 2 defect positions): 30 s on 16 vCPUs (Intel Xeon).", "r²SCAN relaxation in a fixed cell, 3 runs (3×3×3 k-mesh): from 66 s (63 atoms, 4 steps) to 78 s (63 atoms, 5 steps) on 16 vCPUs (AMD EPYC), summing to 3.5 min.", "r²SCAN single point, 9 runs: from 19 s (8 atoms, 1,440 k-points) to 5.0 min (63 atoms, 180 k-points) on 16 vCPUs (AMD EPYC), summing to 19 min.", "r²SCAN single point (8 atoms, 216 k-points): 11 s on 4 vCPUs (AMD EPYC).", "Together these used 6.2 vCPU-hours.", "Its runs, timed or not, include those on the perfect crystal, but not any shared ones behind its element's energy."]}}